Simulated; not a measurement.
{"formula": "BaMgIn6", "space_group": "P4/mmm", "property": "orbital make-up of the electronic states", "method": {"name": "r²SCAN, with Löwdin's projections of the states", "program": "our DFT code", "known_error": "In our tests on 61 crystals, our DFT code and VASP agreed within 0.05 eV on a centre and 1 point on a share nine times in ten, but another choice of orbitals often changes a share by 10 to 60% of itself, and typically moves a centre by 0.1 eV, or by 0.3 for an early metal's d and 0.7 for a metal's p."}, "notes": ["Our DFT code projects the states on free atoms' orbitals, made orthogonal by Löwdin's method, and our own script averages over energy, so counts and shares are approximate.", "A shell's centre is the mean energy of the middle 80% of its filled states, over all its element's atoms, and its marks are the means around their 10% and 90% points. Its count includes its share of the bonds, so a formally empty shell has one too.", "Energies are from the Fermi level, and states are counted down to −17 eV. A shell may have gaps between its marks, so its centre is a mean and needn't be a level. Weight in a distant band can pull a mark far out, and the centre too.", "Densities of states are of both spins, and are converged to about 5%, except beside narrow peaks and in dips. Those at the Fermi level are averaged over about 0.1 eV, so beside a steep edge they take in its tail.", "The rest of the states lies in shells that aren't named, such as most elements' outer s, or in no orbital, as between the atoms. Most metals' empty p shells aren't projected on, so their neighbours' counts and shares take in part of that weight.", "The empty d shell of Ba is projected on for the shares, and not for the counts.", "The d shell of Ba is wide enough to take in part of the neighbours' states, so its weight at the Fermi level can be too high.", "These states are calculated without spin–orbit coupling, which would split Ba 5p and In 5p."], "structure": {"cell": {"a": 5.169, "c": 8.684}, "sites": [["Ba", "1a", 0, 0, 0], ["Mg", "1b", 0, 0, 0.5], ["In", "2h", 0.5, 0.5, 0.162], ["In", "4i", 0, 0.5, 0.327]], "relaxed_in": "r²SCAN", "starting_structure": "a calculated one from the Alexandria database"}, "values": {"filled_shells": {"Ba 5p": {"electrons_per_atom": 6.0, "centre_eV": -14.32, "lower_mark_eV": -14.4, "upper_mark_eV": -14.2}, "In 5s": {"electrons_per_atom": 1.2, "centre_eV": -5.69, "lower_mark_eV": -8.3, "upper_mark_eV": -2.1}, "In 5p": {"electrons_per_atom": 2.3, "centre_eV": -2.84, "lower_mark_eV": -7.0, "upper_mark_eV": -0.7}}, "states_at_the_fermi_level_per_eV_per_atom": 0.3, "mean_states_per_eV_per_atom_in_ranges_from_the_fermi_level": {"−1.5 to 0 eV": 0.4, "−0.3 to 0 eV": 0.35, "0 to 0.3 eV": 0.28, "0 to 1.5 eV": 0.44}, "shares_at_the_fermi_level_percent": {"In 5p": 66, "In 5s": 16, "Ba 5d": 13, "the rest": 6}, "states_at_the_fermi_level_per_eV_per_atom_of_its_element": {"Ba 5d": 0.3, "In 5s": 0.062, "In 5p": 0.26}}, "ground_state": {"method": "r²SCAN", "program": "our DFT code", "energy_above_hull_meV_per_atom": 30, "magnetic_order": "none"}, "notes_on_the_results": {"notes": ["Within 1.5 eV of the Fermi level the density of states, per eV and atom and averaged over about 0.1 eV, is highest (0.60) at the lower end of that range. Within 1.5 eV of the Fermi level it is lowest (0.22) at −0.45 eV."]}, "run_times": {"this_property": ["Our DFT code, r²SCAN single point with density of states, 2 runs (8 atoms, 196 k-points, 1,352-point k-mesh for the density of states): 11 to 15 s each on 16 vCPUs (AMD EPYC).", "Of these, the runs added for the analysis of the shells (methods run: r²SCAN) used 4.0 vCPU-minutes.", "Of these, the runs added for the analysis of the Fermi level (methods run: r²SCAN) used 2.9 vCPU-minutes.", "A calculation may also rest on runs that weren't added for it."]}}